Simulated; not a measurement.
{"material": "P6₃/mmc Zr(0001) on P6/mmm ZrB₂(0001)", "family": "joints between two conductors", "design": {"substrate": "ZrB2", "film": "Zr", "fit": 1}, "method": "One abrupt interface between two stoichiometric slabs in vacuum, at 0 K, with the film strained to the substrate. Indices are on the axes of each space group's standard setting. Each crystal was relaxed beforehand in r²SCAN+rVV10 in VASP. The learned potential PET-MAD ranked its faces and endings, and with D3 chose the arrangement, and but for magnetic metals and some other magnets set the film's thinning and inner displacements and each slab's far face, which DFT holds as they are. r²SCAN+rVV10 in our DFT code (PAW, 480 eV, dipole correction) relaxed up to 6 Å on each side of the interface, and the same atoms of each slab alone, for up to three pairs of endings. The values are those of the pair with the highest work of separation less the cost of its two cuts, which is the potential's less what the bare slabs gain in DFT.", "check_against_measurements": {"summary": "The works were compared with published values for 30 pairs. The 6 pairs of solid elements, whose values rest on estimated surface energies, were 0.27 J/m² off (root mean square), but the 24 of a metal on a carbide, nitride or boride, mostly measured as liquid drops and then raised by 28% (the median by which the solid metals' calculated surface energies exceed their liquids' measured surface tensions), were 1.3 J/m² too high on average, and their differences hardly beat predicting none (1.15 against 1.26 J/m²). The work functions of 41 faces, nearly all of elements, were 0.31 eV off, and 0.11 eV too low on average. Works between other compounds, and the distance, are unchecked. About a fifth of the library was added after this comparison: most of its magnets, ordered alloys and semimetals, every crystal of over 24 atoms, and those with Pr, Nd or a noble gas.", "properties": {"work of separation": {"bar": "missed, with an error in a change of 1.18 J/m², against a bar of 0.45 and 1.44 for predicting no change", "least_change_taken_as_resolved": "1.45 J/m²"}, "contact potential": {"bar": "missed, with an error in a change of 0.41 eV, against a bar of 0.30 and 0.82 for predicting no change", "least_change_taken_as_resolved": "0.45 eV"}}}, "warnings": ["Nothing tests how far the two crystals would react in time, or whether this interface could be grown. Other faces, endings or oxygen contents can give very different values."], "substrate": {"formula": "ZrB2", "space_group": "P6/mmm", "lattice_lengths_A": [3.165, 3.165, 3.547], "face": "(0001)", "cells_in_the_ending": 1, "outer_planes_before_relaxing": "B₂, Zr at 1.8 Å", "on_the_relaxed_bare_face": "each element's outermost atom lies at a depth of 0.0 Å for B and 1.6 Å for Zr", "bare_work_function_eV": 6.18}, "film": {"formula": "Zr", "space_group": "P6_3/mmc", "lattice_lengths_A": [3.236, 3.236, 5.14], "face": "(0001)", "cells_in_the_ending": 1, "outer_planes_before_relaxing": "Zr, Zr at 2.6 Å", "note": "The lattice lengths are the unstrained crystal's, and the bare levels the strained film's.", "bare_work_function_eV": 4.43}, "fit": "1 cell of Zr(0001) on 1 of ZrB₂(0001), with [2-1-10] along [11-20], in 8.7 Å² and 17 atoms; the film is strained by −2.2% and −2.2% in the plane and +1.5% along its normal", "values": {"work_of_separation_J_per_m2": 8.41, "shortest_distance_across_A": 2.52, "contact_potential_eV": -1.75}, "standard_errors": {}, "definitions": {"work_of_separation_J_per_m2": "The energy to part the interface into two relaxed slabs, with the film still strained.", "shortest_distance_across_A": "The shortest distance between an atom of the substrate and one of the film.", "contact_potential_eV": "The film's work function less the substrate's, on the bare faces that join."}, "search": ["the learned potential PET-MAD, with D3's dispersion, relaxed 32 placings of 2 pairs of endings, and has a work of separation of 8.21 J/m² for this one", "ZrB₂ ends, before relaxing and in one cell of its face, in B₂, Zr at 1.8 Å", "Zr ends, before relaxing and in one cell of its face, in Zr, Zr at 2.6 Å"], "other_endings": [], "bonding": "shortest distance across 2.52 Å (Zr–B, the film's atom first); contacts within 1.17 times their covalent radii and 0.7 Å of both atoms' shortest: Zr–B 69.2 per nm² at 2.52 Å", "structure": {"cell_A": [[3.165, 0.0, 0.0], [-1.582, 2.741, 0.0], [0.0, 0.0, 38.4]], "symbols": "Zr B B Zr B B Zr B B Zr B B Zr Zr Zr Zr Zr", "substrate_atoms": 12, "positions_from_the_learned_potential_A": [[3.16, 0.0, 6.96], [-0.0, 1.82, 8.67], [1.58, 0.91, 8.67], [1.58, 2.74, 10.48], [0.0, 1.83, 12.23], [1.58, 0.91, 12.23], [0.0, 0.0, 14.01], [0.0, 1.83, 15.78], [1.58, 0.91, 15.77], [0.0, 0.0, 17.54], [0.0, 1.83, 19.31], [1.58, 0.92, 19.31], [1.57, 2.73, 31.44], [1.59, 0.9, 28.98], [-1.57, 2.73, 26.34], [1.58, 0.91, 23.74], [0.0, 0.0, 21.06]], "relaxed_positions_A": [[3.16, 0.0, 6.96], [-0.0, 1.82, 8.67], [1.58, 0.91, 8.67], [1.58, 2.74, 10.48], [0.0, 1.83, 12.23], [1.58, 0.91, 12.23], [0.0, 0.0, 14.01], [0.0, 1.83, 15.78], [1.58, 0.91, 15.78], [0.0, -0.0, 17.55], [0.0, 1.83, 19.33], [1.58, 0.91, 19.33], [1.56, 2.74, 31.45], [1.58, 0.91, 29.0], [-1.58, 2.74, 26.36], [1.57, 0.92, 23.76], [0.0, -0.0, 21.07]], "largest_force_eV_per_A": 0.02}, "run_times": ["structure search with the learned potential PET-MAD and D3 (17 atoms): 39 s on 16 vCPUs (AMD EPYC).", "r²SCAN+rVV10 relaxation of a slab in our DFT code, 3 runs (5 to 17 atoms): 32 to 38 s each on 16 vCPUs (Intel Xeon).", "r²SCAN+rVV10 single point of a slab in our DFT code, 3 runs (5 to 17 atoms): 7 to 26 s each on 16 vCPUs (AMD EPYC, Intel Xeon)."]}